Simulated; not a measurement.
{"formula": "Li3Tl2Br5", "space_group": "C2/m", "property": "refractive index and optical absorption", "method": {"name": "r²SCAN with spin–orbit coupling, by independent particles, with the shift that would give HSE06's gap without the coupling, and without excitons, local fields or phonons", "program": "dft", "known_error": "In our tests it missed 15 measured gaps of compounds of Tl, Pb or Bi by 0.4 eV on average, mostly too low, and eight refractive indices were 4% too high."}, "notes": ["Each transition is smeared by 0.1 eV, which limits how well an onset is placed.", "In our tests on five halides of Tl or Pb, HSE06's gap with the coupling was 0.4 to 1.0 eV narrower than the measured one.", "The remaining notes are on the crystal's structure and ground state.", "Without spin–orbit coupling, the gap in r²SCAN+rVV10 of a halide of Tl or Pb is typically about 10% too narrow.", "With spin–orbit coupling a gap in r²SCAN+rVV10 is usually too narrow, so it needn't be nearer the real one than the gap without."], "values": {"refractive_index_at_long_wavelengths": 2.0, "electronic_permittivity": 4.02, "refractive_index_at_589_nm": 2.08, "refractive_index_at_589_nm_by_polarisation": {"at 3° from c": 2.06, "along b": 2.07, "nearly perpendicular to the bc plane": 2.11}, "birefringence_at_long_wavelengths": 0.041, "birefringence_at_589_nm": 0.049, "abbe_number": 18, "onset_of_direct_absorption_at_1_per_μm_eV": 3.92, "onset_above_band_gap_eV": 0.35, "onset_of_direct_absorption_at_10_per_μm_eV": 4.28, "direct_absorption_at_589_nm_per_μm": 0, "efficiency_of_an_ideal_solar_cell_0.5_μm_thick_by_direct_absorption_percent": 0.1}, "structure": {"cell": {"a": 14.491, "b": 4.178, "c": 10.02, "beta": 117.59}, "sites": [["Li", "2a", 0, 0, 0], ["Li", "4i", 0.4365, 0, 0.6912], ["Tl", "4i", 0.1811, 0, 0.7422], ["Br", "2d", 0, 0.5, 0.5], ["Br", "4i", 0.1533, 0, 0.3021], ["Br", "4i", 0.3969, 0, 0.0651]], "relaxed_in": "r²SCAN+rVV10", "starting_structure": "a calculated one, made by putting other elements into a structure from the Materials Project or the Crystallography Open Database and relaxing it with the learned potential PET-OMat"}, "ground_state": {"method": "r²SCAN+rVV10", "program": "dft", "energy_above_hull_meV_per_atom": 18, "magnetic_order": "none"}, "notes_on_the_results": {"notes": ["Every transition is moved up by 0.36 eV, which without the coupling would make the least direct gap 4.22 eV, as in HSE06. The coupling narrows r²SCAN's least direct gap by 0.36 eV, to 3.50 eV, which the shift makes 3.86 eV. It narrows r²SCAN's band gap by 0.33 eV, and the same change turns the 3.89 eV in HSE06 into 3.56 eV.", "Some polarisation reaches 1 per μm at 3.86 eV, and at 4.09 eV all of them do, a spread of 0.23 eV. The first polarisation lies nearly perpendicular to the bc plane and the last along b, 90° apart.", "Up to 11 eV, the mean ε₂, smoothed by 0.1 eV, has peaks of 5.2 at 5.6 eV, 5.1 at 6.2 eV and 4.5 at 10.2 eV.", "Without the coupling, by the same functional and shift, absorption would reach 1 per μm at 4.31 eV, which is 0.42 eV above its band gap of 3.89 eV; the spread between polarisations would be 0.47 eV; the index at 589 nm would be 2.05; the Abbe number would be 20.9; a film's efficiency would be 0.0%."]}, "run_times": {"this_property": ["r²SCAN single point, 2 runs (10 atoms): 12 s (36 k-points) and 15 s (144 k-points) on 4 vCPUs (Intel Xeon).", "r²SCAN single point with band energies (10 atoms, 36 k-points, bands at 86 k-points): 3 s on 16 vCPUs (AMD EPYC).", "r²SCAN single point with band energies (10 atoms, 36 k-points, bands at 27 k-points): 21 s on 4 vCPUs (Intel Xeon).", "HSE06 single point with band energies (10 atoms, 24 k-points, bands at 4 k-points): 11 s on 16 vCPUs (Intel Xeon).", "r²SCAN+SOC single point with band energies (10 atoms, 36 k-points, with a search for the band edges over many further k-points): 7 s on 16 vCPUs (Intel Xeon).", "r²SCAN+SOC single point with independent-particle optics (10 atoms, 54 k-points, 1,458-point k-mesh for the optics, 168 bands): 5.2 min on 16 vCPUs (Intel Xeon).", "r²SCAN single point with independent-particle optics (10 atoms, 54 k-points, 1,458-point k-mesh for the optics, 84 bands): 44 s on 16 vCPUs (Intel Xeon).", "r²SCAN single point with independent-particle optics (10 atoms, 81 k-points, 84 bands, k·p interpolation between the k-points): 1.9 min on 4 vCPUs (Intel Xeon).", "Together these used 1.9 vCPU-hours."]}}